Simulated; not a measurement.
{"material": "amorphous As₁₆Ge₉Se₄₆Te₂₉", "family": "selector and phase-change alloys", "design": {"base": "Se", "second": "Ge", "second_percent": 9, "third": "As", "third_percent": 16, "fourth": "Te", "fourth_percent": 29}, "nominal_atomic_percent": {"As": 16.0, "Ge": 9.0, "Se": 46.0, "Te": 29.0}, "method": "One cell of this glass, which learned potentials quenched from the melt and DFT then relaxed. One cell's values scatter about the glass's. The melts were cooled under a load, which was chosen to bring six trial glasses near their measured densities. So fast a quench leaves more disorder than a real glass has, and the composition may really crystallise or unmix. VASP then calculated the cells in r²SCAN+rVV10 at one k-point, without spin. A cell counts as relaxed if no force is over 0.15 eV/Å. A learned potential proposes how the ions follow a strain or a field, and directions in which it slides are pinned. That can leave one cell's modulus a fifth too high. The moduli are Voigt's averages, an upper bound. Neighbours are counted within 0.4 Å of the sum of their covalent radii but not across four-membered rings, and their means are over the atoms. The mean bond length averages each kind of bond's median. The formation energy is from the elements' crystals and molecules, whose runs had their own cutoff and k-meshes, with no correction. The electrons' responses are plain r²SCAN's. The spectrum is of independent electrons on a finer mesh, with the empty bands raised by HSE06's shift. Tauc's line is fitted where α is 100,000 to 400,000 per cm. The index is at 1550 nm, from that spectrum alone. The index leaves out the defects' absorption, below the Tauc gap or under 0.25 eV in r²SCAN. A nearly gapless cell's index can be a fifth from the others'.", "check_against_measurements": {"summary": "Against measurements on chalcogenide films and glasses, this method's mean error, and its root-mean-square error in a change, were: density 3% low and 4% (32 cases, and 1 with no value); Young's modulus 14% low and 20% (32 cases); index 7% high and 11% (18 cases); dielectric constant κ 4% high and 24% (8 cases, and 2 with no value); Tauc gap 22% low and 29% (27 cases). Over amorphous materials of all sorts, they were 1% high and 2% for 50 bond lengths, and 1% high and 13% for 53 coordination numbers. Between like materials the Tauc gap did no better than predicting no change. There were too few cases to judge dielectric constant κ. No formation energy or thermal conductivity was compared.", "properties": {"density": {"bar": "met", "least_change_taken_as_resolved": "10%"}, "Young's modulus": {"bar": "missed, with an error in a change of 20%, against a bar of 13% and 44% for predicting no change", "least_change_taken_as_resolved": "22%"}, "refractive index": {"bar": "missed, with an error in a change of 11%, against a bar of 3.5% and 22% for predicting no change", "least_change_taken_as_resolved": "13%"}, "mean bond length": {"bar": "missed, with an error in a change of 2.7% among films, against a bar of 2% and 22% for predicting no change", "least_change_taken_as_resolved": "4%"}, "mean coordination number": {"bar": "missed, with an error in a change of 13% (15% among films), against a bar of 10% and 69% for predicting no change", "least_change_taken_as_resolved": "17%"}}, "failed": {"Tauc gap, between like materials": "an error in a change of 29%, against a bar of 9% and 24% for predicting no change"}}, "atoms_in_the_cell": {"As": 16, "Ge": 9, "Se": 46, "Te": 29}, "density_g_per_cm3": 4.839, "youngs_modulus_gpa": 16.677, "mean_coordination": 2.38, "mean_bond_length_angstrom": 2.511, "formation_energy_ev_per_atom": -0.026, "bulk_modulus_gpa": 14.033, "shear_modulus_gpa": 6.405, "failures": [], "structure_from_the_learned_potential": {"cubic_cell_side_angstrom": 14.676, "positions_angstrom": {"As": [[11.202, 5.436, 12.544], [5.138, 6.078, 6.597], [13.21, 11.948, 4.424], [8.471, 0.442, 12.118], [7.789, 10.342, 4.555], [9.659, 3.755, 11.571], [9.46, 2.775, 6.611], [10.72, 9.796, 14.016], [8.001, 11.714, 10.272], [3.529, 10.162, 7.023], [13.464, 4.867, 4.554], [1.776, 12.982, 0.252], [2.141, 9.255, 14.532], [13.7, 7.814, 13.499], [10.777, 8.687, 10.84], [11.147, 10.495, 8.144]], "Ge": [[10.493, 11.203, 2.529], [6.151, 12.802, 7.229], [2.141, 5.051, 8.192], [2.297, 0.732, 3.196], [2.866, 1.835, 6.514], [4.902, 6.467, 10.097], [1.2, 7.162, 11.207], [14.495, 9.929, 6.865], [5.944, 1.683, 6.706]], "Se": [[13.825, 12.219, 6.727], [9.56, 9.302, 1.41], [2.713, 11.058, 1.352], [4.041, 4.348, 9.423], [5.294, 7.588, 4.727], [14.538, 9.065, 11.487], [2.779, 6.589, 6.502], [12.562, 6.838, 3.447], [3.423, 13.669, 11.68], [13.008, 3.931, 13.126], [3.829, 12.491, 7.624], [0.799, 13.716, 2.341], [8.517, 0.787, 14.427], [4.478, 0.132, 2.561], [7.201, 10.7, 6.883], [8.465, 2.32, 4.393], [12.658, 8.663, 7.644], [9.023, 9.088, 12.484], [7.432, 3.069, 7.904], [11.336, 10.43, 4.608], [6.354, 5.812, 0.261], [12.472, 5.136, 6.726], [9.492, 8.818, 8.816], [1.888, 0.016, 5.432], [14.565, 9.14, 0.644], [1.044, 3.165, 7.231], [8.027, 12.684, 12.458], [7.628, 7.93, 4.724], [7.108, 12.34, 1.565], [1.459, 2.851, 2.642], [8.896, 13.023, 2.893], [4.237, 1.069, 8.291], [0.304, 5.891, 9.412], [7.224, 13.743, 9.174], [1.588, 9.858, 8.441], [3.422, 7.969, 11.19], [5.933, 7.614, 8.302], [6.539, 6.044, 11.727], [11.621, 10.987, 10.484], [12.306, 12.059, 1.275], [10.987, 3.627, 9.601], [6.734, 14.407, 5.563], [0.761, 6.118, 13.297], [11.945, 3.291, 3.634], [2.505, 10.864, 4.923], [4.529, 2.938, 5.219]], "Te": [[5.672, 4.334, 2.224], [6.014, 2.502, 14.03], [3.15, 7.609, 1.656], [0.792, 0.013, 9.172], [3.673, 4.072, 13.47], [5.743, 8.234, 1.114], [5.608, 11.022, 3.247], [5.707, 10.351, 10.503], [9.961, 5.39, 6.331], [0.682, 1.572, 14.042], [6.034, 1.349, 11.525], [3.974, 14.501, 0.067], [12.487, 0.769, 6.592], [10.279, 14.274, 7.829], [8.548, 5.709, 10.155], [13.712, 1.489, 2.903], [10.192, 5.524, 0.334], [2.132, 2.483, 11.83], [11.714, 14.24, 4.191], [11.649, 14.289, 10.301], [8.004, 4.76, 3.742], [13.207, 0.046, 13.278], [0.972, 12.894, 11.176], [10.512, 12.438, 14.013], [11.303, 2.068, 13.919], [12.843, 5.702, 1.125], [4.558, 11.579, 12.647], [13.168, 1.841, 9.73], [0.682, 9.137, 4.519]]}}, "structure_relaxed_by_dft": {"cubic_cell_side_angstrom": 14.663, "positions_angstrom": {"As": [[11.154, 5.302, 12.596], [5.164, 6.066, 6.575], [13.115, 12.02, 4.445], [8.379, 0.503, 12.182], [7.792, 10.428, 4.71], [9.589, 3.74, 11.482], [9.489, 2.811, 6.649], [10.762, 9.949, 13.974], [8.048, 11.739, 10.355], [3.48, 10.137, 7.154], [13.548, 4.935, 4.571], [1.863, 12.876, 0.217], [2.182, 9.089, 14.574], [13.635, 7.854, 13.514], [10.78, 8.695, 10.8], [11.108, 10.568, 8.122]], "Ge": [[10.481, 11.21, 2.494], [6.102, 12.81, 7.293], [2.158, 5.024, 8.167], [2.247, 0.656, 3.163], [2.867, 1.81, 6.453], [4.907, 6.426, 10.088], [1.198, 7.127, 11.193], [14.419, 9.945, 6.826], [5.975, 1.698, 6.697]], "Se": [[13.723, 12.241, 6.756], [9.592, 9.324, 1.345], [2.92, 10.983, 1.258], [4.111, 4.308, 9.327], [5.356, 7.634, 4.746], [14.498, 9.013, 11.435], [2.794, 6.613, 6.53], [12.593, 6.848, 3.389], [3.477, 13.581, 11.718], [12.953, 3.763, 13.137], [3.778, 12.509, 7.676], [0.792, 13.624, 2.243], [8.332, 1.049, 14.452], [4.456, 0.082, 2.596], [7.036, 10.635, 6.988], [8.54, 2.315, 4.398], [12.537, 8.687, 7.547], [9.069, 9.144, 12.477], [7.404, 3.158, 7.879], [11.304, 10.39, 4.568], [6.371, 5.83, 0.319], [12.521, 5.23, 6.724], [9.42, 8.902, 8.832], [1.815, 14.661, 5.408], [14.554, 9.272, 0.59], [1.052, 3.132, 7.202], [7.943, 12.723, 12.559], [7.688, 7.977, 4.794], [7.018, 12.193, 1.551], [1.409, 2.774, 2.501], [8.841, 13.0, 2.779], [4.249, 1.055, 8.252], [0.315, 5.781, 9.442], [7.222, 13.764, 9.213], [1.462, 9.846, 8.477], [3.407, 7.97, 11.08], [6.008, 7.548, 8.317], [6.498, 6.035, 11.794], [11.689, 10.994, 10.444], [12.287, 12.127, 1.261], [10.911, 3.661, 9.48], [6.781, 14.379, 5.609], [0.746, 6.158, 13.337], [12.023, 3.297, 3.721], [2.517, 10.843, 5.031], [4.54, 2.917, 5.184]], "Te": [[5.705, 4.354, 2.28], [5.856, 2.607, 13.923], [3.134, 7.508, 1.799], [0.796, 0.133, 9.272], [3.373, 3.915, 13.302], [5.709, 8.194, 1.18], [5.612, 11.107, 3.442], [5.795, 10.303, 10.456], [10.005, 5.443, 6.266], [1.0, 1.675, 13.651], [5.936, 1.298, 11.485], [4.001, 14.473, 0.09], [12.399, 0.831, 6.619], [10.142, 14.344, 7.824], [8.505, 5.79, 10.228], [13.69, 1.494, 2.874], [10.179, 5.415, 0.415], [2.167, 2.256, 11.214], [11.567, 14.257, 4.244], [11.475, 14.338, 10.303], [8.072, 4.762, 3.761], [13.57, 14.523, 13.052], [1.024, 12.805, 11.126], [10.482, 12.587, 13.998], [11.75, 1.738, 14.253], [12.879, 5.637, 1.134], [4.517, 11.39, 12.59], [12.971, 1.936, 9.761], [0.699, 9.134, 4.528]]}}, "run_times": ["melt and quench on a learned NEP in LAMMPS, and an anneal on PET-MAD-S 1.6, 6 runs (100 atoms): 951 to 1,105 s each on 4 vCPUs (AMD EPYC).", "r²SCAN+rVV10 relaxation in VASP, 6 runs (100 atoms): 941 to 2,467 s each on 16 vCPUs (AMD EPYC, Intel Xeon).", "r²SCAN response to a field in VASP, with no result, 2 runs: 71 to 138 s each on 16 vCPUs (AMD EPYC, Intel Xeon).", "r²SCAN+rVV10 elastic constants in VASP, 6 runs (100 atoms): 638 to 1,170 s each on 16 vCPUs (AMD EPYC, Intel Xeon).", "HSE06 levels in VASP, 4 runs (100 atoms): 174 to 357 s each on 16 vCPUs (AMD EPYC).", "r²SCAN optical spectrum in VASP, 4 runs (100 atoms): 460 to 1,349 s each on 16 vCPUs (AMD EPYC, Intel Xeon).", "r²SCAN response to a field in VASP, 2 runs (100 atoms): 3,323 to 3,594 s each on 16 vCPUs (AMD EPYC).", "r²SCAN+rVV10 force constants in VASP, 2 runs (100 atoms): 645 to 959 s each on 16 vCPUs (AMD EPYC, Intel Xeon)."]}